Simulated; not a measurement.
{"formula": "Rb3Np3SnSe8", "space_group": "P2/m", "property": "magnetic ground state among collinear orders", "method": {"name": "r²SCAN+rVV10", "program": "dft", "known_error": "On compounds of Ce, Yb and the actinides in our tests, it told rightly whether a magnet has a net moment or is an antiferromagnet in 29 of 41, and gave moments to 30 of 43 that have no magnetic order."}, "notes": ["The moments are spins alone, and a site's is that within a sphere whose radius is about 0.4 of its atom's shortest bond.", "A label such as Np1 counts that element's sites, in the structure's order.", "The values with spin–orbit coupling rest on a further run, with no atom moved and the spins started along c. All the others leave it out. A small change in an actinide's spin doesn't show that the coupling matters little.", "The polarisation is averaged over about 0.1 eV.", "A partly filled 5f shell has several states in r²SCAN, and a calculation can end in one that is up to 0.1 eV per atom above the lowest, with another gap and another ranking of the magnetic orders. An order of the 5f electrons can distort a crystal far more here than it really does: in our tests it strained a cubic one by 3.5%.", "The moments on neptunium are the spins alone, without the orbital moment, which opposes the spin and is usually as large or larger. The real moments on neptunium, and their order, may be quite different, or they may vanish.", "r²SCAN+rVV10 can give a metal moments that are too large, or that the real one lacks, and can choose the wrong order."], "caution": "Some of these results are doubtful; see the notes after them.", "structure": {"cell": {"a": 9.346, "b": 8.465, "c": 12.619, "beta": 97.23}, "sites": [["Rb", "1a", 0, 0, 0], ["Rb", "1h", 0.5, 0.5, 0.5], ["Rb", "4o", 0.2494, 0.2507, 0.2519], ["Np", "1c", 0, 0, 0.5], ["Np", "1e", 0.5, 0.5, 0], ["Np", "4o", 0.2497, 0.2511, 0.75], ["Sn", "1d", 0.5, 0, 0], ["Sn", "1f", 0, 0.5, 0.5], ["Se", "2m", 0.0322, 0, 0.7304], ["Se", "2m", 0.4674, 0, 0.7796], ["Se", "2n", 0.0401, 0.5, 0.7388], ["Se", "2n", 0.4662, 0.5, 0.7657], ["Se", "4o", 0.2142, 0.2402, 0.5194], ["Se", "4o", 0.2929, 0.2378, 0.9843]], "relaxed_in": "r²SCAN+rVV10", "starting_structure": "a calculated one from the Alexandria database"}, "values": {"magnetic_order": "ferromagnetic", "kind_of_order_is_decided_in_this_method": false, "net_moment_μB_per_formula_unit": 11.0, "magnetisation_T": 0.26, "site_moments_μB": {"Np1": 3.24, "Np2": 3.66, "Np3": 3.55, "Sn2": -0.03, "Sn1": 0.06, "Se4": -0.07, "Se1": -0.07, "Se5": -0.08, "Se3": -0.07, "Se2": -0.04}, "spin_polarisation_at_fermi_level_percent": 86, "with_spin_orbit": {"sizes_of_spin_moments_μB": {"Np": {"from": 3.21, "to": 3.46}}, "net_spin_moment_μB_per_formula_unit": 10.55}, "without_it_on_the_same_k_points": {"sizes_of_spin_moments_μB": {"Np": {"from": 3.24, "to": 3.66}}, "net_spin_moment_μB_per_formula_unit": 11.0}, "list_of_orders_from_another_structure_or_filling": [{"order": "spins opposed in 2/3 of the Np–Np pairs at 4.26 Å and 2/3 at 8.23 Å", "energy_meV_per_magnetic_atom": -171}, {"order": "spins opposed in 2/3 of the Np–Np pairs at 4.26 Å and 1/3 at 8.23 Å", "energy_meV_per_magnetic_atom": -167}, {"order": "parallel spins", "energy_meV_per_magnetic_atom": 0}, {"order": "spins opposed in none of the Np–Np pairs at 4.26 Å and all at 8.23 Å", "energy_meV_per_magnetic_atom": 0.0}]}, "ground_state": {"method": "r²SCAN+rVV10", "program": "dft", "energy_above_hull_meV_per_atom": 25}, "notes_on_the_results": {"notes": ["By their coarse meshes of k-points, the list's energies can be several meV off.", "The crystal's relaxation began in space group R-3m with 15 atoms in the primitive cell, and didn't keep that symmetry.", "The magnetic order is undecided, since no other order was obtained on this structure. The values are for the one that reached it.", "This is the lowest state found from four collinear starts. The list's distances and energies, per Np, are from rougher runs with fewer k-points, on the structure to which parallel spins first relaxed. With the two compared states relaxed and with the full k-points, none of them lies lower.", "Parallel spins gain 242 meV per Np by a distortion that changes the crystal's symmetry, to which an opposed start led. Much of that gain may come from another filling of the f orbitals, and not from the atoms' moves. No other order was obtained there, so none is compared with it.", "The list is from before parallel spins gained 242 meV per Np, so its differences hold much of that gain, and aren't couplings of the spins.", "The minority spin has a gap of 0.10 eV, with the Fermi level within 0.05 eV of its upper edge. r²SCAN puts the filled 5f levels of neptunium too high and the empty ones too low, which can close a gap, and then makes its magnetic order and spin polarisation unreliable.", "Spin–orbit coupling takes the ground state's density of states at the Fermi level from 0.19 to 0.28 per eV per atom."]}}